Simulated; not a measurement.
{"formula": "NiV2O6", "space_group": "P-1", "property": "a calculation that gave no result", "of": {"calculation": "magnetocrystalline anisotropy", "settings": {"functional": "r2SCAN", "self-consistent": false}}, "method": {"name": "magnetocrystalline anisotropy, for the crystal as relaxed in r²SCAN+U (U = 2.4 eV on Ni and 1 eV on V)", "program": "dft"}, "notes": ["The remaining notes are on the crystal's structure and ground state.", "In our tests on oxides of divalent Mn or Ni, the gap in r²SCAN with a U was mostly too narrow, by up to 1.8 eV.", "r²SCAN+U can choose the wrong magnetic order, or give one to a crystal that really has none."], "caution": "The crystal's structure or ground state is in some doubt; see the notes after the results.", "structure": {"cell": {"a": 4.793, "b": 7.142, "c": 8.793, "alpha": 102.13, "beta": 90.19, "gamma": 94.42}, "sites": [["Ni", "1a", 0, 0, 0], ["Ni", "2i", 0.0082, 0.0132, 0.6671], ["V", "2i", 0.1176, 0.5828, 0.7632], ["V", "2i", 0.4527, 0.7151, 0.107], ["V", "2i", 0.4545, 0.7145, 0.4688], ["O", "2i", 0.1109, 0.8236, 0.8013], ["O", "2i", 0.1699, 0.8476, 0.1402], ["O", "2i", 0.1691, 0.8458, 0.4807], ["O", "2i", 0.2079, 0.5252, 0.2541], ["O", "2i", 0.2948, 0.5237, 0.5852], ["O", "2i", 0.2946, 0.526, 0.9225], ["O", "2i", 0.3442, 0.1662, 0.3914], ["O", "2i", 0.3458, 0.1648, 0.9912], ["O", "2i", 0.3655, 0.2114, 0.7002]], "relaxed_in": "r²SCAN+U (U = 2.4 eV on Ni and 1 eV on V)", "starting_structure": "a measured one from the Crystallography Open Database"}, "ground_state": {"method": "r²SCAN+U", "program": "dft", "energy_above_hull_meV_per_atom": 0, "magnetic_order": "ferromagnetic", "kind_of_order_is_decided_in_this_method": false}, "notes_on_the_results": {"notes": ["The anisotropy is not settled, since the spins' response to spin–orbit coupling comes out unstable. An unstable response may be the method's fault, or the calculated collinear order may be no minimum.", "The remaining notes are on the crystal's structure and ground state.", "The magnetic order is undecided, since the lowest states are too close to rank with confidence.", "The gap depends on the order: in r²SCAN+U and on the same k-points, another state, with opposed spins and no net moment, has a gap that is 0.09 eV wider."]}, "run_times": {"this_calculation": ["r²SCAN single point with force-theorem magnetic anisotropy, stopped by an error, 3 runs (27 atoms, 40 k-points, spin-polarised): 93 s to 2.8 min each on 16 vCPUs, summing to 6.8 min."]}}